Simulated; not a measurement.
{"formula": "Ca2LaMn4AmO12", "space_group": "Pm", "property": "plasma frequency and Fermi velocity", "method": {"name": "r²SCAN+U (U = 1.7 eV on Mn)", "program": "The DFT code and BoltzTraP2 26.3.1", "known_error": "In our tests on 28 metals, its plasma frequencies missed the measured ones by 13% in the median and were mostly too high, most of all in the magnets Fe and FeSn, at 1.7 and 2.6 times the measured."}, "notes": ["BoltzTraP2 interpolated the bands from 1885 irreducible k-points. The sums over the Fermi surface are at 300 K, without spin–orbit coupling. The plasma frequency is Drude's, unscreened. All electrons are taken to have one mean free path λ, which isn't calculated. Correlations that make electrons heavier are left out.", "In reality an actinide's 5f bands are much changed by spin–orbit coupling and by correlation, which are left out, so these figures are only a rough guide wherever those bands reach the Fermi level.", "These figures depend on the U, and this method can leave a real Mott insulator metallic.", "These are the figures of the magnetic order that is given, and can change much with that order.", "The remaining notes are on the crystal's structure and ground state.", "Nearly all the compounds of Am from which the hull is built are copies of like elements' compounds, so a missing competing phase is likelier than usual.", "A partly filled 5f shell has several states in r²SCAN, and a calculation can end in one that is up to 0.1 eV per atom above the lowest, with another gap and another ranking of the magnetic orders. In our tests against measurement, r²SCAN bound trivalent americium too weakly, by about 0.8 eV for each Am atom, and tetravalent by 0.4. So it can make americium divalent where it really isn't.", "The ground state's moments on americium are the spins alone, without the orbital moments that spin–orbit coupling brings. In trivalent americium, the usual kind, the orbital moment cancels the spin, so americium may really have no moment.", "r²SCAN puts the filled 5f levels of americium too high and the empty ones too low, which can close a gap, and then makes its magnetic order unreliable.", "r²SCAN+U can choose the wrong magnetic order, or give one to a crystal that really has none."], "caution": "The crystal's structure or ground state is in some doubt; see the notes after the results.", "values": {"plasma_frequency_eV": 2.26, "rms_fermi_velocity_1e5_m_per_s": 3.01, "resistivity_times_mean_free_path_1e-16_ohm_m2": 35.9, "lowest_plasma_frequency_eV": 2.09, "highest_plasma_frequency_eV": 2.53, "resistivity_times_mean_free_path_along_best_axis_1e-16_ohm_m2": 31.3, "resistivity_times_mean_free_path_along_worst_axis_1e-16_ohm_m2": 43.7, "spin_polarisation_of_current_percent": 100}, "structure": {"cell": {"a": 5.381, "b": 7.659, "c": 5.428, "beta": 90.59}, "sites": [["Ca", "1a", 0, 0, 0], ["Ca", "1b", 0.5008, 0.5, 0.4193], ["La", "1a", 0.5129, 0, 0.4908], ["Mn", "2c", 0.007, 0.2522, 0.4588], ["Mn", "2c", 0.5072, 0.2512, 0.9603], ["Am", "1b", 0.0096, 0.5, 0.9246], ["O", "1a", 0.0658, 0, 0.4442], ["O", "1a", 0.4383, 0, 0.9512], ["O", "1b", 0.5798, 0.5, 0.9768], ["O", "1b", 0.9375, 0.5, 0.4749], ["O", "2c", 0.2145, 0.288, 0.1655], ["O", "2c", 0.2968, 0.2899, 0.6701], ["O", "2c", 0.7176, 0.2194, 0.2487], ["O", "2c", 0.7999, 0.2187, 0.7538]], "relaxed_in": "r²SCAN+U (U = 1.7 eV on Mn)", "starting_structure": "a guess, made by putting other elements into another crystal's structure, with its cell estimated from like compounds, by learned potentials and a fit to DFT's volumes"}, "ground_state": {"method": "r²SCAN+U", "program": "dft", "energy_above_hull_meV_per_atom": 18, "magnetic_order": "ferromagnetic", "kind_of_order_is_decided_in_this_method": false}, "notes_on_the_results": {"notes": ["The plasma frequency is 2.53 eV along b, 2.14 at 15° from [101] and 2.09 at 15° from [10−1], with a root mean square of 2.26.", "The resistivity times λ is 31.3 × 10⁻¹⁶ Ω m² along b, 34.8 at 5° from [101] and 43.7 at 5° from [10−1], with a harmonic mean of 35.9.", "The mean plasma frequency is 2.26 eV for the majority spin and 0.00 eV for the minority spin, which add in squares. In these sums the two spins have 0.24 and 0.00 states per eV and atom. With one relaxation time, the current's spin polarisation is 100%, in favour of the majority spin.", "The remaining notes are on the crystal's structure and ground state.", "The magnetic order is undecided, since the lowest states are too close to rank with confidence.", "The crystal comes out as a metal with its U, which suits insulators: a U favours moments, and an order of charges or orbitals that would open a gap can be missed."]}, "run_times": {"this_property": ["r²SCAN+U single point with band energies, 11 runs (20 atoms, 392 k-points, spin-polarised): from 2.6 min (bands at 260 k-points) to 17 min (bands at 471 k-points) on 16 vCPUs, summing to 86 min.", "BoltzTraP2, band interpolation and Boltzmann transport, 4 runs (20 atoms, 7 bands): from 5 s (108 irreducible k-points) to 22 s (1,885 irreducible k-points) on 4 vCPUs (AMD EPYC), summing to 39 s.", "Together these used 23 vCPU-hours."]}}